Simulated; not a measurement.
{"formula": "Ni3Bi2S2", "space_group": "C2/m", "property": "surface energy and work function", "of": {"face": "(1 1 1)", "termination": "half a plane of Ni, with S at 1.22 Å beneath it as cut"}, "method": {"name": "r²SCAN on a slab", "program": "dft", "known_error": "In our r²SCAN tests, work functions were 0.2 eV too low on average and up to 0.7 (37 faces of 16 crystals), and five elements' mean surface energies within 21% of measurement; compounds' are untested."}, "notes": ["The slab has no spin, so any moment that Ni would take up at the face is left out.", "The surface stress is rough: in our test on one face of a metal, it went from 0.8 to 1.9 N/m with the mesh and the thickness.", "The cut leaves half of one plane on each side, and a face that ends in a whole plane can have very different values.", "The cut breaks 8.9 Ni–Bi (2.73 to 2.81 Å), 2.2 Ni–Ni (2.78 Å) and 2.2 Ni–S (2.17 Å) bonds per nm², besides 17.7 Bi–S (3.38 to 3.59 Å) contacts, for the two new faces together.", "The slab is bare and stoichiometric. A learned potential (PET-OMat) chose its cut and starting positions, from which r²SCAN relaxed it. A reconstruction may have been missed, and no other thickness was tried.", "The values leave out spin–orbit coupling.", "The remaining notes are on the crystal's structure and ground state.", "A measured crystal that otherwise matches it is reported with a distortion to a lower symmetry, which the calculated one lacks."], "values": {"surface_energy_J_per_m2": 0.58, "work_function_eV": 4.45, "tensile_surface_stress_averaged_over_directions_N_per_m": 0.7, "outer_atoms_move_out_from_slab_middle_A": {"Ni": -0.51}}, "structure": {"cell": {"a": 11.111, "b": 8.07, "c": 8.059, "beta": 45.48}, "sites": [["Ni", "4e", 0.25, 0.25, 0], ["Ni", "4g", 0, 0.2309, 0], ["Ni", "4i", 0.2286, 0, 0.2883], ["Bi", "4i", 0.0032, 0, 0.2438], ["Bi", "4i", 0.4922, 0, 0.7819], ["S", "8j", 0.2274, 0.2691, 0.2893]], "relaxed_in": "r²SCAN", "starting_structure": "a measured one from the Crystallography Open Database", "slab": {"atoms": 56, "thickness_A": 11.4, "surface_cell": {"a": 7.02, "b": 13.06, "gamma": 99.8}}}, "ground_state": {"method": "r²SCAN", "program": "dft", "energy_above_hull_meV_per_atom": 0, "magnetic_order": "none"}, "notes_on_the_results": {"notes": ["Another cut of this face gives 0.61 J/m², as the mean of its two sides.", "The remaining notes are on the crystal's structure and ground state.", "The crystal's relaxation began in space group C2/m with 28 atoms in the primitive cell, and ended within 0.03 Å of a smaller cell in that group.", "Spin–orbit coupling takes the ground state's density of states at the Fermi level from 0.29 to 0.39 per eV per atom."]}, "run_times": {"this_property": ["The learned potential PET-OMat, first guess at the structure, which DFT may not use (14 atoms): 12 s on 4 vCPUs (Intel Xeon).", "The learned potential PET-OMat, screening and relaxations of candidate slabs, 3 runs (at most 112 atoms): from 2.2 min (1 face) to 5.0 min (14 faces) on 16 vCPUs, summing to 9.5 min.", "r²SCAN relaxation in a fixed cell (28 atoms, 36 k-points, cell with vacuum, 6 steps): 3.0 min on 4 vCPUs (Intel Xeon 6975P-C).", "r²SCAN relaxation in a fixed cell, 3 runs (cell with vacuum, 7 steps): from 62 s (28 atoms, 36 k-points) to 3.0 min (56 atoms, 18 k-points) on 16 vCPUs, summing to 6.1 min.", "r²SCAN single point, 2 runs: 1.9 min (14 atoms, 768 k-points) and 2.3 min (28 atoms, 64 k-points, cell with vacuum) on 4 vCPUs (Intel Xeon).", "r²SCAN single point, 6 runs: from 71 s (14 atoms, 768 k-points) to 3.7 min (28 atoms, 480 k-points) on 16 vCPUs (Intel Xeon), summing to 14 min.", "Together these used 8.4 vCPU-hours.", "These runs were for 4 cuts of its faces together."]}}